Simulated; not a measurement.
{"material": "amorphous Hf₆₂Si₃₈ oxide", "family": "amorphous high-κ oxides", "design": {"base": "Hf", "second": "Si", "second_percent": 38, "third": null, "third_percent": 0, "fourth": null, "fourth_percent": 0, "nitrogen": 0}, "nominal_atomic_percent": {"Hf": 20.67, "O": 66.67, "Si": 12.67}, "method": "One cell of this glass, which learned potentials quenched from the melt and DFT then relaxed. One cell's values scatter about the glass's. Springs kept the hot anions from pairing. So fast a quench leaves more disorder than a real glass has, and the composition may really crystallise or unmix. VASP then calculated the cells in r²SCAN+rVV10 at one k-point, without spin. A cell counts as relaxed if no force is over 0.15 eV/Å. A learned potential proposes how the ions follow a strain or a field, and directions in which it slides are pinned. That can leave one cell's modulus a fifth too high. The moduli are Voigt's averages, an upper bound. Neighbours are counted within 1.32 times the cation's usual distance to its three nearest anions, and their means are over the cations. The mean bond length averages each kind of bond's median. The formation energy is from the elements' crystals and molecules, whose runs had their own cutoff and k-meshes, with no correction. The electrons' responses are plain r²SCAN's. The spectrum is of independent electrons on a finer mesh, with the empty bands raised by HSE06's shift. Tauc's line is fitted where α is 30,000 to 200,000 per cm, and no gap is given where it ends well below the cells' lowest transitions. The index is at 633 nm, from ε∞ in a finite field, with that spectrum's dispersion.", "check_against_measurements": {"summary": "Against measurements on dense films and bulk glasses of oxides and oxynitrides, this method's mean error, and its root-mean-square error in a change, were: density 1% low and 5% (45 cases); Young's modulus 18% low and 21% (29 cases); index 1% high and 3% (34 cases); dielectric constant κ 3% low and 37% (76 cases); Tauc gap 13% low and 23% (31 cases, and 1 with no value). Over amorphous materials of all sorts, they were 1% high and 2% for 50 bond lengths, and 1% high and 13% for 53 coordination numbers. No formation energy or thermal conductivity was compared.", "properties": {"density": {"bar": "met", "least_change_taken_as_resolved": "12%"}, "Young's modulus": {"bar": "missed, with an error in a change of 21% (23% among films), against a bar of 11% and 64% for predicting no change", "least_change_taken_as_resolved": "26%"}, "refractive index": {"bar": "missed, with an error in a change of 4.1% among films, against a bar of 3.5% and 19% for predicting no change", "least_change_taken_as_resolved": "7%"}, "dielectric constant κ": {"bar": "missed, with an error in a change of 37% (45% among films), against a bar of 15% and 90% for predicting no change", "least_change_taken_as_resolved": "57%"}, "Tauc gap": {"bar": "missed, with an error in a change of 23%, against a bar of 9% and 39% for predicting no change", "least_change_taken_as_resolved": "26%"}, "mean bond length": {"bar": "missed, with an error in a change of 2.7% among films, against a bar of 2% and 22% for predicting no change", "least_change_taken_as_resolved": "4%"}, "mean coordination number": {"bar": "missed, with an error in a change of 13% (15% among films), against a bar of 10% and 69% for predicting no change", "least_change_taken_as_resolved": "17%"}}}, "atoms_in_the_cell": {"Hf": 21, "O": 68, "Si": 13}, "density_g_per_cm3": 6.628, "youngs_modulus_gpa": 118.643, "mean_coordination": 5.441, "mean_bond_length_angstrom": 1.97, "formation_energy_ev_per_atom": -3.406, "static_dielectric_constant": 13.186, "refractive_index": 1.87, "tauc_gap_ev": 5.87, "bulk_modulus_gpa": 78.73, "shear_modulus_gpa": 47.502, "electronic_dielectric_constant": 3.417, "hse06_gap_between_levels_at_gamma_ev": 5.61, "failures": [], "structure_from_the_learned_potential": {"cubic_cell_side_angstrom": 11.076, "positions_angstrom": {"Hf": [[8.029, 1.255, 1.479], [4.826, 2.578, 0.198], [2.294, 3.658, 8.26], [0.374, 8.835, 4.234], [3.43, 7.462, 8.772], [10.892, 1.42, 9.685], [6.219, 8.682, 6.085], [6.89, 10.57, 9.53], [3.384, 0.576, 8.528], [8.96, 6.997, 2.485], [7.885, 2.604, 9.447], [7.243, 5.886, 10.979], [8.221, 10.146, 3.43], [0.028, 6.538, 7.533], [1.142, 9.656, 7.3], [9.086, 10.448, 7.311], [2.004, 5.76, 3.021], [5.337, 4.174, 7.922], [10.427, 4.633, 10.058], [7.982, 4.81, 6.038], [9.588, 8.2, 9.962]], "O": [[4.003, 2.644, 7.79], [7.711, 9.674, 5.282], [3.456, 5.686, 4.377], [1.8, 7.595, 7.629], [6.852, 11.03, 2.382], [6.161, 5.704, 9.127], [9.196, 1.62, 10.866], [1.614, 3.494, 6.442], [8.479, 4.282, 10.567], [8.517, 3.235, 5.025], [7.378, 2.891, 2.365], [2.421, 2.711, 4.069], [2.589, 9.763, 0.768], [5.636, 7.18, 4.847], [8.955, 5.901, 4.268], [0.654, 0.19, 0.222], [7.238, 9.502, 7.742], [7.715, 5.45, 1.978], [2.289, 4.227, 1.864], [5.817, 4.288, 0.824], [2.718, 9.698, 8.69], [10.978, 2.168, 4.824], [0.575, 3.033, 10.96], [10.977, 11.051, 8.206], [2.148, 1.075, 2.027], [9.075, 0.919, 6.138], [3.378, 0.945, 10.739], [9.364, 10.601, 1.524], [10.506, 8.493, 8.035], [5.221, 0.133, 8.714], [5.731, 4.787, 3.488], [3.419, 7.606, 10.707], [5.275, 7.846, 7.983], [7.431, 6.818, 6.959], [7.463, 3.824, 7.667], [3.088, 3.726, 10.516], [8.924, 9.989, 9.559], [9.992, 3.01, 8.847], [0.618, 4.62, 4.331], [9.817, 6.297, 9.071], [5.945, 7.062, 0.721], [10.027, 5.242, 6.299], [8.006, 0.905, 8.448], [10.874, 8.802, 0.269], [7.577, 7.576, 9.622], [10.724, 9.819, 5.805], [5.851, 3.13, 9.552], [0.858, 5.041, 8.596], [9.025, 6.896, 0.479], [6.464, 9.558, 0.084], [0.001, 6.59, 3.147], [6.633, 1.368, 10.992], [4.402, 2.214, 2.163], [0.273, 7.085, 5.482], [2.161, 9.34, 5.204], [3.647, 5.394, 8.225], [5.71, 4.843, 5.966], [2.476, 7.423, 2.12], [4.651, 8.834, 1.883], [9.003, 1.015, 3.543], [3.584, 0.413, 4.099], [0.844, 5.439, 0.145], [1.689, 1.828, 8.871], [9.567, 8.607, 3.551], [2.571, 0.214, 6.631], [7.365, 8.401, 2.404], [0.592, 9.915, 2.59], [4.693, 9.866, 5.814]], "Si": [[10.554, 5.83, 4.719], [1.759, 4.101, 0.344], [3.306, 8.359, 1.09], [6.619, 4.281, 2.264], [1.15, 3.15, 4.968], [6.133, 8.554, 1.292], [3.209, 1.654, 3.107], [5.059, 5.686, 4.663], [9.368, 1.861, 4.889], [10.871, 10.112, 1.196], [6.698, 7.063, 8.379], [2.291, 0.242, 0.668], [3.306, 10.524, 5.358]]}}, "structure_relaxed_by_dft": {"cubic_cell_side_angstrom": 10.923, "positions_angstrom": {"Hf": [[7.977, 1.22, 1.472], [4.804, 2.48, 0.182], [2.207, 3.655, 8.266], [0.595, 8.556, 3.945], [3.321, 7.446, 8.76], [10.641, 1.339, 9.385], [6.142, 8.497, 5.965], [6.856, 10.44, 9.446], [3.371, 0.591, 8.338], [8.768, 6.961, 2.463], [7.785, 2.596, 9.242], [7.083, 5.802, 10.856], [8.418, 10.191, 3.639], [0.033, 6.35, 7.43], [1.146, 9.462, 7.038], [8.943, 10.16, 7.059], [1.809, 5.6, 2.775], [5.195, 4.155, 7.812], [10.245, 4.636, 10.146], [7.776, 4.777, 5.892], [9.473, 8.059, 9.791]], "O": [[3.88, 2.619, 7.669], [7.845, 9.164, 5.295], [3.227, 5.582, 4.213], [1.75, 7.463, 7.54], [6.93, 0.03, 2.677], [6.052, 5.651, 9.032], [9.078, 1.577, 10.672], [1.563, 3.821, 6.403], [8.301, 4.171, 10.498], [8.372, 3.168, 4.939], [7.235, 2.838, 2.31], [2.41, 2.602, 4.175], [2.621, 9.738, 0.781], [5.418, 7.066, 4.752], [8.749, 5.89, 4.252], [0.622, 0.191, 0.091], [7.133, 9.336, 7.661], [7.551, 5.388, 1.995], [2.447, 3.939, 1.926], [5.674, 4.263, 0.787], [2.729, 9.532, 8.545], [10.849, 2.129, 5.153], [0.558, 2.98, 10.794], [10.789, 10.877, 7.864], [2.042, 1.263, 1.897], [8.721, 0.559, 5.48], [3.341, 0.974, 10.515], [9.209, 10.382, 1.459], [10.275, 8.32, 7.815], [5.226, 0.191, 8.57], [5.537, 4.673, 3.437], [3.265, 7.47, 10.736], [5.143, 7.783, 7.896], [7.269, 6.703, 6.874], [7.329, 3.803, 7.536], [3.054, 3.653, 10.366], [8.876, 9.885, 9.445], [9.869, 3.1, 8.748], [0.502, 4.457, 4.134], [9.606, 6.146, 8.926], [5.862, 7.039, 0.767], [9.848, 5.106, 6.205], [8.073, 0.902, 8.185], [10.804, 8.627, 0.235], [7.444, 7.548, 9.548], [10.704, 9.6, 5.535], [5.76, 3.071, 9.391], [0.896, 5.1, 8.792], [8.989, 6.68, 0.456], [6.325, 9.538, 0.201], [10.83, 6.461, 3.059], [6.573, 1.307, 10.803], [4.417, 2.122, 2.146], [0.337, 6.898, 5.378], [2.277, 9.078, 5.102], [3.568, 5.355, 8.184], [5.496, 4.768, 5.867], [2.215, 7.54, 2.318], [4.541, 8.705, 2.04], [9.28, 1.262, 3.201], [3.459, 0.304, 3.868], [0.883, 5.295, 0.611], [1.612, 1.765, 8.68], [9.593, 8.551, 3.381], [2.567, 0.183, 6.454], [7.271, 8.356, 2.489], [0.656, 9.916, 2.497], [4.783, 9.861, 5.658]], "Si": [[10.362, 5.714, 4.644], [1.785, 3.9, 0.454], [3.181, 8.307, 1.229], [6.46, 4.209, 2.233], [1.15, 3.164, 5.011], [6.031, 8.508, 1.412], [3.139, 1.668, 3.038], [4.812, 5.583, 4.562], [9.3, 1.876, 4.71], [10.733, 9.976, 1.121], [6.568, 7.024, 8.301], [2.223, 0.333, 0.604], [3.329, 10.343, 5.193]]}}, "run_times": ["melt and quench on the learned potential PET-MAD-S 1.6 (with VASP's single points, to correct its pressure), 6 runs (99 to 102 atoms): 5,081 to 6,735 s each on 4 vCPUs (AMD EPYC).", "r²SCAN+rVV10 relaxation in VASP, 6 runs (99 to 102 atoms): 626 to 2,358 s each on 16 vCPUs (AMD EPYC, Intel Xeon).", "r²SCAN response to a field in VASP, 4 runs (102 atoms): 1,164 to 1,713 s each on 16 vCPUs (AMD EPYC).", "r²SCAN+rVV10 force constants in VASP, 4 runs (102 atoms): 696 to 1,017 s each on 16 vCPUs (AMD EPYC).", "r²SCAN+rVV10 elastic constants in VASP, 6 runs (99 to 102 atoms): 999 to 1,406 s each on 16 vCPUs (AMD EPYC).", "HSE06 levels in VASP, 4 runs (102 atoms): 182 to 434 s each on 16 vCPUs (AMD EPYC).", "r²SCAN optical spectrum in VASP, 4 runs (102 atoms): 438 to 1,038 s each on 16 vCPUs (AMD EPYC, Intel Xeon)."]}